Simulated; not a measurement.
{"formula": "La6FeBi2", "space_group": "P-62m", "property": "relaxed structure and formation energy", "method": {"name": "r²SCAN+rVV10", "program": "our DFT code"}, "notes": ["A learned potential took the relaxation's first steps, and DFT finished it. No distortion of lower symmetry was looked for, except any that an order of spins or orbitals brings, so the crystal may be unstable against one.", "The values with spin–orbit coupling rest on a further run, with no atom moved and the spins started along c. All the others leave it out. In our tests on six compounds, our DFT code and VASP differed by 0.01 eV per atom on average in the coupling's effect on the formation energy.", "The hull is built from a list of measured and predicted phases of these elements, in the same method. Most of those were relaxed by a learned potential and then loosely by DFT, which in a few left the potential's cell as it was.", "In our tests the cohesive energies of 22 transition metals missed by 0.4 eV per atom on average, and a compound carries its elements' errors in proportion.", "Without spin–orbit coupling, which lowers free atoms of Tl, Pb, Bi and Po, the cohesive energy is too high.", "The states at the Fermi level are averaged over about 0.1 eV.", "A label such as La1 counts that element's sites, in the structure's order.", "The formation energy is relative to double hcp La, ferromagnetic bcc Fe and rhombohedral Bi.", "r²SCAN puts the magnetic metals Cr, Fe and Co too low in energy beside many of their compounds, so one that has been made can seem unstable, most of all where that element is among its competing phases. In our tests, the formation energies of CoSb, Co₂P, Zr₂Co, HfCo₂, FeGe, FeSi and Cr₃Si lay about 0.1 to 0.2 eV per atom above measured ones, but those of Pt's alloys with Cr or Fe (CrPt₃, FePt, FePt₃ and Fe₃Pt) lay about as far below.", "A non-collinear magnetic order, of which none was calculated, may be lower.", "r²SCAN+rVV10 can give a metal moments that are too large, or that the real one lacks, and can choose the wrong order."], "caution": "Some of these results are doubtful; see the notes after them.", "structure": {"cell": {"a": 8.52, "c": 4.585}, "sites": [["La", "3f", 0.4184, 0, 0], ["La", "3g", 0.7761, 0, 0.5], ["Fe", "1a", 0, 0, 0], ["Bi", "2d", "1/3", "2/3", 0.5]], "relaxed_in": "r²SCAN+rVV10", "before_relaxation": {"source": "a guess, made by putting other elements into another crystal's structure, and relaxing or resizing it with learned potentials", "space_group": "P-62m", "cell": {"a": 8.688, "c": 4.499}, "sites": [["La", "3f", 0.413, 0, 0], ["La", "3g", 0.774, 0, 0.5], ["Fe", "1a", 0, 0, 0], ["Bi", "2d", "1/3", "2/3", 0.5]]}}, "values": {"formation_energy_eV_per_atom": -0.532, "energy_above_hull_meV_per_atom": 88, "cohesive_energy_eV_per_atom": 4.46, "band_gap_eV": 0.0, "states_at_fermi_level_per_eV_per_atom": 1.29, "unenhanced_sommerfeld_coefficient_mJ_per_K2_per_mol_of_atoms": 3.04, "density_g_per_cm3": 7.53, "volume_Å3_per_atom": 32.02, "magnetic_order": "antiferromagnetic", "kind_of_order_is_decided_in_this_method": true, "net_moment_μB_per_formula_unit": 0.0, "formation_energy_with_spin_orbit_eV_per_atom": -0.521, "band_gap_with_spin_orbit_eV": 0.0, "states_at_fermi_level_with_spin_orbit_per_eV_per_atom": 1.3, "dimensions_of_bonding": 3, "is_polar": false, "nearest_neighbours_Å": {"La–Fe": 2.98, "La–Bi": 3.4}, "neighbours": {"La1": "4 Bi at 3.43 Å, 1 Fe at 3.56 Å and 6 La (2 at 3.81 and 4 at 3.85 Å)", "La2": "2 Fe at 2.98 Å (100° apart), 8 La (2 at 3.30, 2 at 3.81 and 4 at 3.85 Å) and 2 Bi at 3.40 Å", "Fe": "9 La (6 at 2.98 and 3 at 3.56 Å)", "Bi": "9 La (3 at 3.40 and 6 at 3.43 Å) [tricapped trigonal prism]"}, "lowest_mixture_of_other_formulas": [{"formula": "La2Bi", "space_group": "I4/mmm", "share_of_atoms": 0.667, "formation_energy_eV_per_atom": -0.93, "structure_is_from": "the Materials Project"}, {"formula": "La", "share_of_atoms": 0.222}, {"formula": "Fe", "share_of_atoms": 0.111}], "energy_above_that_mixture_meV_per_atom": 88}, "notes_on_the_results": {"notes": ["Another structure of this formula, one built by analogy in space group Amm2, lies 4 meV per atom below the crystal, which counts as a tie, and its volume is about 2% larger.", "The relaxed crystal is itself among the listed phases, one built by analogy with a form of Gd₆FeBi₂.", "In its magnetic order, a distortion shifts atoms by up to 0.03 Å, which is averaged out in the structure that is given."], "on_the_method": {"known_error": "On compounds with a large volume per atom in our tests, it missed measured formation enthalpies by 0.06 eV per atom and volumes by 1.7% on average. Its competing phases and elements may have used any of our builds. Put on one zero, their energies agreed within 0.13 meV per atom in nine of ten, but about one magnetic run in fifty ended in another state."}}, "run_times": {"relaxation_and_ground_state": ["The learned potential PET-OMat, first guess at the structure, which DFT may not use (9 atoms): 14 s on 4 vCPUs (AMD EPYC).", "Our DFT code, r²SCAN+rVV10 single point, 4 runs (9 atoms): from 34 s (128 k-points, light settings) to 94 s (128 k-points, spin-polarised, light settings) on 4 vCPUs (Intel Xeon), summing to 4.5 min.", "Our DFT code, r²SCAN+rVV10 single point, 8 runs (spin-polarised): from 11 s (18 atoms, 4×4×4 k-mesh, light settings) to 3.1 min (18 atoms, 216 k-points) on 16 vCPUs, summing to 7.8 min.", "Our DFT code, r²SCAN+rVV10 relaxation, 3 runs (spin-polarised): from 30 s (9 atoms, 225 k-points, 6 steps) to 58 s (18 atoms, 72 k-points, 6 steps) on 16 vCPUs (AMD EPYC), summing to 2.4 min.", "Our DFT code, r²SCAN+rVV10 single point with band energies (18 atoms, 216 k-points, bands at 72 k-points, spin-polarised): 1.9 min on 16 vCPUs (AMD EPYC).", "Our DFT code, r²SCAN+rVV10 single point with density of states (18 atoms, 32 k-points, 256-point k-mesh for the density of states, spin-polarised): 70 s on 16 vCPUs (Intel Xeon).", "Our DFT code, r²SCAN+rVV10+SOC single point with density of states (18 atoms, 32 k-points, 256-point k-mesh for the density of states): 1.8 min on 16 vCPUs (AMD EPYC).", "Together these used 4.3 vCPU-hours."]}}